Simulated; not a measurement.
{"formula": "MgAg12Al3", "space_group": "P4/mmm", "property": "electric field gradients and quadrupole couplings", "method": {"name": "r²SCAN", "program": "dft", "known_error": "In our tests on 74 crystals, 83 quadrupole couplings of various elements lay typically 10% from the measured ones, and within 25% four times in five, though small ones can be far off."}, "caution": "Some of these results are doubtful; see the notes after them.", "structure": {"cell": {"a": 4.097, "c": 16.076}, "sites": [["Mg", "1a", 0, 0, 0], ["Ag", "1c", 0.5, 0.5, 0], ["Ag", "1d", 0.5, 0.5, 0.5], ["Ag", "2h", 0.5, 0.5, 0.2526], ["Ag", "4i", 0, 0.5, 0.129], ["Ag", "4i", 0, 0.5, 0.3762], ["Al", "1b", 0, 0, 0.5], ["Al", "2g", 0, 0, 0.2518]], "relaxed_in": "r²SCAN", "starting_structure": "a calculated one from the Alexandria database"}, "values": {"sites": null}, "ground_state": {"method": "r²SCAN", "program": "dft", "energy_above_hull_meV_per_atom": 36, "magnetic_order": "none"}, "notes_on_the_results": {"notes": ["The gradients are for atoms at rest. Vzz is the tensor's principal value of largest size, in 10²¹ V/m², and η its asymmetry. C_Q is the size of eQVzz/h, for ²⁷Al, which has spin 5/2 and Q = +146.6 mb (Stone, IAEA, INDC(NDS)-0833, 2021). A site's number counts its element's sites in the structure's order. None is given as a value, since a gradient at Al didn't settle.", "The gradient at Al1 didn't settle, since its Vzz of about +0.15 changes by 0.09 on a coarser mesh of k-points.", "The gradient at Al2 didn't settle, since its Vzz of about +0.02 changes by 0.07 on a coarser mesh of k-points.", "Vzz at other sites: Mg +0.27, Ag1 −3.30, Ag2 −2.49, Ag3 −2.38, Ag4 −3.17, Ag5 −3.25.", "At another element's site that isn't called unsure, a coarser mesh of k-points may change the gradient by up to a quarter, or by 0.04 × 10²¹ V/m² where it is small."]}, "run_times": {"this_property": ["r²SCAN single point with electric field gradients (16 atoms, 676 k-points): 20 s on 16 vCPUs (Intel Xeon).", "r²SCAN single point with electric field gradients (16 atoms, 324 k-points): 42 s on 4 vCPUs (Intel Xeon).", "Together these used 8.1 vCPU-minutes."]}}